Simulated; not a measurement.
{"formula": "Ba2Al6O11", "space_group": "Pnnm", "property": "refractive index and optical absorption", "method": {"name": "r²SCAN by independent particles, moved to HSE06's gap, without excitons, local fields, phonons or spin–orbit coupling", "program": "dft", "known_error": "In our tests on 54 crystals with direct gaps over 1.2 eV, it missed the refractive index measured below the gap by 3% on average, while Abbe numbers were about a quarter too high, and absorption near the edge was often only half the measured."}, "notes": ["The remaining notes are on the crystal's structure and ground state.", "The gap in r²SCAN is typically 20 to 30% too narrow, by our tests."], "structure": {"cell": {"a": 4.923, "b": 22.766, "c": 8.483}, "sites": [["Ba", "4g", 0.0305, 0.1558, 0], ["Ba", "4g", 0.3936, 0.6386, 0], ["Al", "2a", 0, 0, 0], ["Al", "2c", 0, 0.5, 0], ["Al", "4e", 0, 0, 0.3327], ["Al", "8h", 0.011, 0.4274, 0.3194], ["Al", "8h", 0.1129, 0.2869, 0.2039], ["O", "4g", 0.0649, 0.2953, 0], ["O", "4g", 0.3274, 0.4579, 0], ["O", "4g", 0.3338, 0.0565, 0], ["O", "8h", 0.011, 0.3501, 0.3058], ["O", "8h", 0.0365, 0.7792, 0.2644], ["O", "8h", 0.1519, 0.9538, 0.1626], ["O", "8h", 0.1763, 0.5461, 0.1601]], "relaxed_in": "r²SCAN", "starting_structure": "a guess, made by putting other elements into another crystal's structure, and relaxing or resizing it with learned potentials"}, "values": {"refractive_index_at_long_wavelengths": 1.7, "electronic_permittivity": 2.9, "refractive_index_at_589_nm": 1.72, "refractive_index_at_589_nm_by_polarisation": {"along a": 1.71, "along b": 1.73, "along c": 1.71}, "birefringence_at_long_wavelengths": 0.018, "birefringence_at_589_nm": 0.019, "abbe_number": 63, "onset_of_direct_absorption_at_1_per_μm_eV": 6.52, "onset_above_band_gap_eV": 0.54, "onset_of_direct_absorption_at_10_per_μm_eV": 7.49, "direct_absorption_at_589_nm_per_μm": 0, "efficiency_of_an_ideal_solar_cell_0.5_μm_thick_by_direct_absorption_percent": 0.0}, "ground_state": {"method": "r²SCAN", "program": "dft", "energy_above_hull_meV_per_atom": 0, "magnetic_order": "none"}, "notes_on_the_results": {"notes": ["Every transition is moved up by 0.98 eV, which makes the least direct gap 5.99 eV, as in HSE06. That is also its band gap, to within 0.02 eV.", "The transition across r²SCAN's least direct gap, at Γ, is weak: its Kane energy 2|p|²/m is 0.35 eV, as a mean over polarisations (0.30 along a, 0.77 along b and 0.00 along c). That is summed over the 2 transitions within about 0.03 eV of the lowest. The first transition at that point whose mean Kane energy is 1 eV or more lies 0.51 eV higher.", "Direct absorption that is under 1 per μm, but can still matter in a thick piece, begins at the least direct gap of 5.99 eV.", "Some polarisation reaches 1 per μm at 6.27 eV, and at 6.72 eV all of them do, a spread of 0.44 eV. By axis, it is first reached at 6.72 eV along a, 6.27 eV along b and 6.54 eV along c.", "Up to 13 eV, the mean ε₂, smoothed, has a peak of 3.3 at 9.6 eV.", "The onsets share the error of HSE06's gap. In our tests on crystals other than halides to which it gave 4 to 6 eV, HSE06 missed 14 measured band gaps by 0.4 eV on average, nearly always too narrow, and 28 edges of absorption by as much, either way."]}, "run_times": {"this_property": ["HSE06 single point with band energies (76 atoms, 8 k-points, bands at 4 k-points): 66 s on 32 vCPUs (AMD EPYC).", "r²SCAN single point with independent-particle optics, 2 runs (76 atoms, 18 k-points): 53 s (1 k-point for the optics, 175 empty bands) and 32 min (250 empty bands) on 16 vCPUs (AMD EPYC).", "Together these used 9.5 vCPU-hours."]}}